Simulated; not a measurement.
{"formula": "MoFe2Ni", "space_group": "I-4m2", "property": "optical response and colour of a metal", "method": {"name": "r²SCAN", "program": "dft", "known_error": "In our tests on 21 metals, its reflectance near 633 nm missed the measured one by 4 percentage points in the median, but by 19 to 28 in copper, TiN and AuAl₂, and in an earlier test by 38 in VN."}, "notes": ["The spectrum is that of independent particles, without local fields or spin–orbit coupling. The free electrons' damping isn't calculated, but taken as 0.1 eV. The transitions between bands are smeared by 0.1 eV, and their lifetimes, which would smooth peaks and dips, are left out.", "A reflectance is a flat surface's at normal incidence, and the colour is that of its mirror reflection in daylight. They and ε are means over polarisations. The film is free-standing and has that mean ε, and the sunlight is AM1.5G. The sphere is far smaller than the wavelength, and a value for a range is a mean over photon energy. The dip is the lowest clear local minimum from 390 to 750 nm, and its place is only rough.", "These are the figures of the magnetic order that is given, and can change much with that order. The plasma energy and colour can be far off if the moments are false.", "The lowest plasmon is taken as the first energy at which ε₁ rises through zero with an ε₂ under 2, or under 5 if that zero is sharp. The strongest peak of energy loss can lie far higher. Over 8 eV ε₁ often grazes zero, so the plasmon can be many eV wide, and another zero could have counted. Its energy hasn't been tested against measurement.", "The remaining notes are on the crystal's structure and ground state.", "r²SCAN puts the magnetic metals Cr, Fe and Co too low in energy beside many of their compounds, so one that has been made can seem unstable, most of all where that element is among its competing phases.", "r²SCAN can give a metal moments that are too large, or that the real one lacks, and can choose the wrong order."], "values": {"unscreened_plasma_energy_of_free_electrons_eV": 4.38, "least_unscreened_plasma_energy_over_polarisations_eV": 3.47, "polarisation_of_plasmon_and_onset": "across c", "lowest_plasmon_eV": 14.8, "interband_onset_eV": null, "reflectance_percent": {"450 nm": 64, "550 nm": 59, "633 nm": 58, "650 nm": 58}, "permittivity_at_633_nm": {"ε1": 9.0, "ε2": 33}, "dip_in_reflectance": {"wavelength_nm": 600, "reflectance_percent": 57}, "interband_ε2": {"0.5 eV": 54, "0.75 eV": 45, "1 eV": 41, "1.25 eV": 33, "1.5 eV": 35, "2 eV": 32, "3 eV": 32, "5 eV": 8.6}, "colour_CIELAB": {"L*": 81, "a*": 0, "b*": -4, "C*": 4}, "sunlight_absorbed_by_an_opaque_piece_percent": 38, "daylight_through_a_10_nm_film_percent": 11, "width_of_hyperbolic_range_eV": 0.0, "absorption_of_a_small_sphere_in_water_um2_per_um3": {"400 to 700 nm": 7.1, "700 to 1350 nm": 3.4}, "mean_interband_ε2_from_800_to_2500_nm": 40}, "structure": {"cell": {"a": 3.611, "c": 7.47}, "sites": [["Mo", "2a", 0, 0, 0], ["Fe", "2b", 0, 0, 0.5], ["Fe", "2c", 0, 0.5, 0.25], ["Ni", "2d", 0, 0.5, 0.75]], "relaxed_in": "r²SCAN", "starting_structure": "a calculated one from the Alexandria database"}, "ground_state": {"method": "r²SCAN", "program": "dft", "energy_above_hull_meV_per_atom": 204, "magnetic_order": "ferrimagnetic"}, "notes_on_the_results": {"notes": ["The free electrons' plasma energy is 4.38 eV (4.8 across c and 3.5 along c). The plasmon is given for light polarised across c, where the crystal conducts best. That polarisation's ε₁ first rises through zero at 0.88 eV, but with an ε₂ of 43 that is too damped to count as a plasmon. The lowest zero that is sharp, or has little loss, is the plasmon at 14.80 eV.", "For light polarised across c, the ε₂ of the transitions between bands is already over 1 at 0.3 eV, the lowest energy that is looked at, so no onset is given. A clear window, in which it stays under 1 just above the plasmon, is looked for only where the plasmon lies under 5 eV.", "The absorption of a small sphere of it in water has no strong, clear peak between 0.5 and 5 eV, but rises to 54 μm² per μm³ by 5 eV. The sphere's plasmon needs ε₁ near −3.5 and a small ε₂.", "From 0.66 eV to 0.88 eV, ε₁ is negative for one polarisation and positive for another, and that is the widest of several such stretches. But to count as hyperbolic it has to be larger in size than ε₂ in both, and no such range is 0.05 eV wide. Within that stretch it comes nearest at 0.75 eV, where ε is −7.3 + 51i across c and 6.7 + 46i along c."]}, "run_times": {"this_property": ["r²SCAN single point with independent-particle optics (4 atoms, 4,500 k-points, 2,250-point k-mesh for the optics, 72 bands, k·p interpolation between the k-points, spin-polarised): 4.3 min on 4 vCPUs (Intel Xeon)."]}}